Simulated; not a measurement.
{"property": "formation energy and charge levels of a defect in a 2D semiconductor or insulator", "host": "monolayer antimonene (buckled honeycomb)", "formula": "Sb", "defect": "an adatom of K", "symbol": "K_ad", "series": ["Adatoms on monolayer antimonene, with what is put in changing", "Monolayers with K as an adatom, with the host changing"], "method": "Plane-wave PAW DFT in our DFT code, on a free-standing monolayer that repeats only in its plane, with no symmetry and no vibrations. r²SCAN+rVV10 made 91 rough relaxations in a cell of 24 sites at one k-point, from different sites, remade bonds, random moves and net spins, and from the lowest neutral shapes among 120 relaxations in a learned potential. The search had no starts from the learned potential PET-MAD. In 3,051 other cases its starts gave a neutral form over 0.1 eV (4% of a typical gap) below the other first starts' in 1.0%, and such a form of another defect in 2.4%. That test covered only neutral states. r²SCAN+rVV10 relaxed the lowest few at each charge in the main cell of 72 sites at Γ, and HSE06, which has no dispersion here, relaxed the lowest few of those, and each charge's shape at the next. r²SCAN+rVV10 also tried HSE06's lowest. rev-vdW-DF2 relaxed only r²SCAN+rVV10's lowest, or failing that HSE06's. Each of these three functionals has its own lattice, which is held. Forces were brought under 0.025 eV/Å. The charges from −2 to +2 were tried. The screened hybrid is a single point on HSE06's structure. It is r²SCAN with a share of exact exchange that follows the sheet's calculated screening, from 7% at short range to 100% at long range. Spin–orbit coupling is only in the values that name it, which are single points with any moment along the normal. Each listed charge's lowest state in the main cell was tested by our DFT code's search for lower electronic states. A charged cell is corrected to a lone defect by our own form of the dielectric-slab correction (after Komsa and others, Phys. Rev. X 4, 031044), with r²SCAN+rVV10's static polarisabilities and the far atoms' potentials.", "lab_check_and_known_error": "This kind missed its lab check for levels, sites and ionisation energies, and passed it for the type of doping. The levels were measured by tunnelling in Mo and W dichalcogenides on substrates, while these sheets are free, and are themselves uncertain by 0.1 to 0.35 eV. With spin–orbit shifts added, HSE06's one-electron levels missed 21 measured depths by 0.30 eV on average (14% of the gap, against a mark of 10%), mostly by being shallower, and ordered 87% of clearly different pairs rightly. Its charge transition levels missed 12 by 0.29 eV (15%), the screened hybrid's by 0.27 (14%), and both ordered only 55% rightly. HSE06 had the measured type of doping in 24 of 26 cases, and the site, shape or spin in 10 of 14, some of them measured on thicker crystals, and two hosts' ionisation energies missed by 3% on average. Before doubtful measurements were set aside those were 25 of 29, 10 of 15 and, for three hosts, 6%. No formation energy was checked against a measurement. In r²SCAN+rVV10, and mostly in Mo and W dichalcogenides, a cell about twice as large moved formation energies and levels by 0.02 eV on average (under 1% of the mean energy or gap), though a shallow carrier's can move by 0.2. In that functional VASP repeated 49 formation energies to 0.02 eV on average (0.7% of their mean size), and 99 levels to under 0.01 eV (0.3% of the gap). In 59 cases from across this kind, a search with three times the starts found an HSE06 state that was over 0.1 eV lower (4% of a typical gap) at 10 of 195 charges, by up to 0.85 eV, though at none in a Mo or W dichalcogenide.", "definitions": "A defect counts as named while its guests stay near their sites and no other atom leaves its own by most of a bond. Other defects of the same atoms, such as swaps, weren't searched in full. Charge transition levels are thermodynamic, between the lowest shapes and spins found at each charge, and include the weakly screened energy of charging a sheet in vacuum. Of the band gaps, only the screened hybrid's and G₀W₀'s have that energy too, so a level just beyond another method's edge (a negative depth) can be inside a free sheet's gap. The screened hybrid's depths can be a few tenths of an eV too large, as its gap is mostly wider than G₀W₀'s and lacks spin–orbit coupling. A substrate or a dielectric would narrow the gap, and make donors and acceptors shallower. A carrier spreads over the cell if its mean weight on the outer half of the atoms is over 60% of that on all. A charge that is only such a carrier isn't counted, and a method that doesn't hold a charge has no value for its levels. A defect that is positive at mid-gap acts as a donor, and one that is negative as an acceptor, while a neutral one may still be a deep trap. There two charges are given where a level lies within 0.1 eV, and a neutral defect's spread carrier counts as given up. The screening length is 2π times the in-plane polarisability. One-electron levels are Kohn–Sham eigenvalues above that method's valence band, aligned by the far atoms with no charge correction. They're among the ten bands on either side of the last filled one, less those that spread over the cell. Without spin or spin–orbit coupling each holds two electrons. HSE06's solid reservoirs have r²SCAN+rVV10's cells, which are scaled to its own minimum unless they hold layers, chains or molecules. In a limit that is rich in one of the host's elements, the monolayer sets the other's, and no further compound is considered. A method in which the monolayer is unstable against its elements has no such limits. Heights count from the bent sheet, and nearest atoms are in Å from the defect's middle, with z along the normal. Moments are Hirshfeld's. A small v is a vacancy.", "notes": ["K_ad(-1) bends or strains the whole cell, so its energy depends on the cell's size.", "At the charge +2, r²SCAN+rVV10 didn't hold a further hole at the defect.", "At the charge -2, r²SCAN+rVV10 didn't hold a further electron at the defect.", "In the screened hybrid the charge -1 is stable over less than 0.15 eV, which is within the method's error."], "host_values": {"lattice_constants_Å": {"HSE06": [4.08], "r²SCAN+rVV10": [4.071], "rev-vdW-DF2": [4.098]}, "bonds_in_HSE06_Å": {"Sb–Sb": [2.85]}, "band_gap_eV": {"HSE06": 1.8, "screened hybrid": 2.53, "r²SCAN+rVV10": 1.5, "rev-vdW-DF2": 1.22, "r²SCAN+rVV10 with spin–orbit coupling": 1.23, "G₀W₀ from r²SCAN, on HSE06's structure": 2.48}, "valence_band_from_the_vacuum_eV": {"HSE06": -5.24, "screened hybrid": -5.63, "r²SCAN+rVV10": -5.07, "rev-vdW-DF2": -4.96, "r²SCAN+rVV10 with spin–orbit coupling": -4.8}, "static_screening_length_in_r²SCAN+rVV10_Å": 31.1}, "formation_energy_when_neutral_eV": {"caution": "Some of these results are doubtful; see the notes after them.", "from bcc K": {"HSE06": -0.36, "r²SCAN+rVV10": -0.54, "rev-vdW-DF2": -0.47}, "notes_on_the_results": {"caution": ["A carrier spreads over the cell, so this value depends on the cell's size. In r²SCAN+rVV10 it moves by +0.18 eV from Γ to the zone's boundary. The defect bends or strains the whole cell, so its energies depend on the cell's size, and a substrate would change them."]}}, "energy_released_as_the_free_neutral_atom_joins_the_sheet_eV": {"HSE06": 1.2, "r²SCAN+rVV10": 1.45, "rev-vdW-DF2": 1.3}, "charge_with_the_Fermi_level_at_mid_gap": {"HSE06": "+1", "screened hybrid": "+1", "r²SCAN+rVV10": "+1", "rev-vdW-DF2": "+1"}, "charges_stable_within_the_gap": {"HSE06": [1, 0], "screened hybrid": [1, 0, -1]}, "charge_transition_levels": [{"transition": "(+1/0)", "caution": "Some of these results are doubtful; see the notes after them.", "from_the_vacuum_eV": {"HSE06": -4.02, "screened hybrid": -4.01, "r²SCAN+rVV10": -4.08, "rev-vdW-DF2": -4.23, "r²SCAN+rVV10 with spin–orbit coupling": -4.08}, "above_the_valence_band_eV": {"HSE06": 1.23, "screened hybrid": 1.62, "r²SCAN+rVV10": 0.99, "rev-vdW-DF2": 0.72, "r²SCAN+rVV10 with spin–orbit coupling": 0.72}, "below_the_conduction_band_eV": {"HSE06": 0.58, "screened hybrid": 0.9, "r²SCAN+rVV10": 0.51, "rev-vdW-DF2": 0.5, "r²SCAN+rVV10 with spin–orbit coupling": 0.51}, "notes_on_the_results": {"caution": ["A carrier spreads over the cell, so this is a shallow, band-like level whose depth is mostly set by the cell's size, above all in the screened hybrid. In r²SCAN+rVV10 it moves by +0.17 eV from Γ to the zone's boundary."]}}, {"transition": "(0/-1)", "caution": "Some of these results are doubtful; see the notes after them.", "from_the_vacuum_eV": {"HSE06": -3.18, "screened hybrid": -3.17, "r²SCAN+rVV10": -3.19, "rev-vdW-DF2": -3.4, "r²SCAN+rVV10 with spin–orbit coupling": -3.21}, "above_the_valence_band_eV": {"HSE06": 2.07, "screened hybrid": 2.46, "r²SCAN+rVV10": 1.88, "rev-vdW-DF2": 1.56, "r²SCAN+rVV10 with spin–orbit coupling": 1.59}, "below_the_conduction_band_eV": {"HSE06": -0.27, "screened hybrid": 0.07, "r²SCAN+rVV10": -0.38, "rev-vdW-DF2": -0.34, "r²SCAN+rVV10 with spin–orbit coupling": -0.36}, "notes_on_the_results": {"caution": ["A carrier spreads over the cell at one of the two charges, so this value depends on the cell's size. In r²SCAN+rVV10 it moves by +0.12 eV from Γ to the zone's boundary. At the charge -1 the carrier is lower when spread over the cell in HSE06 and r²SCAN+rVV10, where a higher state that holds it is counted."]}}], "agreement_of_the_methods": "HSE06, r²SCAN+rVV10 and rev-vdW-DF2 agree on the sign of the formation energy from the elements, and span 0.18 eV, or 33% of the largest. HSE06, screened hybrid, r²SCAN+rVV10 and rev-vdW-DF2 agree on its charge at mid-gap. From the vacuum, the 4 functionals' (+1/0) levels span 0.22 eV, or 12% of HSE06's gap. From the vacuum, the 4 functionals' (0/-1) levels span 0.23 eV, or 13% of HSE06's gap.", "states": [{"charge": 1, "method": "HSE06", "net_spin_μB": 0, "structure": "One K lies 2.65 Å beyond the sheet's outer plane of atoms, in line with a site of Sb on the sheet's far side along the normal, with 3 Sb at 3.63 Å. The sheet bends by 0.4 Å across the cell.", "Bader_charges_e": ["K +0.88"], "one_electron_levels_in_the_gap_eV": {"HSE06": [], "r²SCAN+rVV10 with spin–orbit coupling": []}, "charge_correction_eV": 0.76, "nearest_atoms": ["K 0.00 0.00 3.11", "Sb 0.00 -2.32 0.31", "Sb -2.00 1.16 0.31", "Sb 2.01 1.16 0.31", "Sb 0.00 0.00 -1.35"], "next_states_found": [{"higher_by_eV": {"HSE06": 0.03}, "net_spin_μB": 0, "structure": "One K lies 2.69 Å beyond the sheet's outer plane of atoms, in a hollow, with 3 Sb at 3.66 Å. The sheet bends by 0.5 Å across the cell."}]}, {"charge": 0, "method": "HSE06", "net_spin_μB": 1, "structure": "One K lies 2.58 Å beyond the sheet's outer plane of atoms, in a hollow, with 3 Sb at 3.60 Å. The sheet bends by 0.5 Å across the cell.", "largest_moments_μB": ["Sb 0.10", "Sb 0.10", "Sb 0.10", "Sb 0.05", "Sb 0.05", "Sb 0.05"], "Bader_charges_e": ["K +0.84"], "electrons_spread_over_the_cell": 1, "one_electron_levels_in_the_gap_eV": {"HSE06": [], "r²SCAN+rVV10 with spin–orbit coupling": []}, "nearest_atoms": ["K 0.00 0.00 2.90", "Sb -1.98 -1.14 0.12", "Sb 0.01 2.30 0.13", "Sb 1.98 -1.13 0.11", "Sb -2.11 1.24 -1.42", "Sb 2.11 1.23 -1.44", "Sb 0.00 -2.42 -1.46"], "next_states_found": [{"higher_by_eV": {"HSE06": 0.02}, "net_spin_μB": 1, "structure": "One K lies 2.52 Å beyond the sheet's outer plane of atoms, with 3 Sb at 3.52 (×2) and 3.72 Å. The sheet bends by 0.6 Å across the cell."}]}, {"charge": -1, "method": "HSE06", "net_spin_μB": 0, "structure": "One Sb lies 0.87 Å outwards and 1.09 Å sideways from a site of Sb, with 3 Sb at 2.81 (×2) and 3.24 Å. One Sb lies 1.83 Å inwards and 0.23 Å sideways from a site of Sb, with 3 Sb at 2.90 (×2) and 3.24 Å and 1 K at 3.39 Å. One K lies 1.53 Å outwards and 0.30 Å sideways from a site of Sb, with 3 Sb at 3.39, 3.90 and 3.92 Å. Those two sites are 2.85 Å apart. The sheet bends by 1.0 Å across the cell.", "Bader_charges_e": ["Sb -0.09", "Sb -0.30", "K +0.82"], "one_electron_levels_in_the_gap_eV": {"HSE06": ["0.38: filled, 92% on Sb, 8% on K", "1.07: filled, 99% on Sb"], "r²SCAN+rVV10 with spin–orbit coupling": ["0.07 (×2): filled", "0.70 (×2): filled"]}, "charge_correction_eV": 0.54, "nearest_atoms": ["Sb -1.99 -1.15 -2.33", "Sb 0.80 0.45 -1.99", "K 1.24 0.74 1.37", "Sb -2.86 0.51 -0.23", "Sb -0.99 -2.73 -0.23", "Sb 3.45 -0.68 -2.32", "Sb 1.14 3.32 -2.33", "Sb -3.22 -4.25 -1.09", "Sb -5.28 -0.67 -1.09", "Sb 2.89 3.92 -0.17", "Sb 4.84 0.54 -0.17", "Sb -0.85 3.90 -0.37", "Sb 2.96 -2.69 -0.36", "Sb -3.18 2.93 -1.70", "Sb 0.95 -4.23 -1.70"]}], "lowest_neutral_shapes_of_the_search": [{"method": "r²SCAN+rVV10, roughly, in the small cell", "above_the_lowest_eV": 0.0, "net_spin_μB": 1, "structure": "One K lies 2.54 Å beyond the sheet's outer plane of atoms, in a hollow, with 3 Sb at 3.51, 3.55 and 3.58 Å. The sheet bends by 0.2 Å across the cell."}, {"method": "r²SCAN+rVV10, roughly, in the small cell", "above_the_lowest_eV": 0.01, "net_spin_μB": 1, "structure": "One K lies 2.49 Å beyond the sheet's outer plane of atoms, in a hollow, with 3 Sb at 3.48 (×2) and 3.63 Å. The sheet bends by 0.2 Å across the cell."}, {"method": "r²SCAN+rVV10, roughly, in the small cell", "above_the_lowest_eV": 0.01, "net_spin_μB": 1, "structure": "One K lies 2.50 Å beyond the sheet's outer plane of atoms, in line with a site of Sb on the sheet's far side along the normal, with 3 Sb at 3.49 (×2) and 3.56 Å. The sheet bends by 0.2 Å across the cell."}], "run_times": ["r²SCAN+rVV10 single point in our DFT code (24 atoms): 11 s on 4 vCPUs (AMD EPYC).", "r²SCAN+rVV10 rough relaxations of the search, up to eight in turn, in our DFT code, 18 runs (25 atoms): 66 to 4,261 s each on 4 vCPUs (AMD EPYC 9755).", "relaxations with a learned potential, and not DFT (25 atoms): 5 s on one shared H100.", "r²SCAN+rVV10 single point in our DFT code, 5 runs (72 to 73 atoms): 31 to 126 s each on 16 vCPUs (AMD EPYC, AMD EPYC 9755).", "r²SCAN+rVV10 relaxation in our DFT code, 13 runs (73 atoms): 166 to 1,859 s each on 16 vCPUs (AMD EPYC 9755, Intel Xeon 6975P-C, Intel Xeon Platinum 8488C).", "HSE06 single point in our DFT code (72 atoms): 15 s on one H200.", "HSE06 relaxation in our DFT code, 10 runs (73 atoms): 12 to 37 s each on one H100.", "HSE06 search for a lower electronic state in our DFT code, 5 runs (73 atoms): 27 to 36 s each on one H100.", "r²SCAN+rVV10 search for a lower electronic state in our DFT code, 5 runs (73 atoms): 199 to 292 s each on 16 vCPUs (AMD EPYC 9755, Intel Xeon 6975P-C).", "screened hybrid single point in our DFT code (72 atoms): 30 s on one H200.", "screened hybrid single point with a search for a lower electronic state in our DFT code, 3 runs (73 atoms): 39 to 92 s each on one H100.", "rev-vdW-DF2 single point in our DFT code (72 atoms): 29 s on 16 vCPUs (AMD EPYC).", "rev-vdW-DF2 relaxation with a search for a lower electronic state in our DFT code, 3 runs (73 atoms): 65 to 269 s each on 16 vCPUs (AMD EPYC 9755, Intel Xeon 6975P-C).", "r²SCAN+rVV10 spin–orbit single point in our DFT code (72 atoms): 15 s on one H200.", "r²SCAN+rVV10 spin–orbit single point with a search for a lower electronic state in our DFT code, 3 runs (73 atoms): 20 to 30 s each on one H100."]}